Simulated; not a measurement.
{"formula": "Ba3Mn2O8", "space_group": "R-3m", "property": "electronic permittivity and Born charges", "method": {"name": "HSE06 perturbation theory, with the ions held, on the structure from r²SCAN+U (U = 1.7 eV on Mn), in its magnetic order", "program": "dft", "known_error": "In our tests of HSE06 on 15 magnetic insulators, beside four in which it gave no value or didn't finish, the electronic permittivity was typically 6% from the measured one, and no crystal's mean error was much over 10%, except in two compounds of Eu, whose values were 20 and 51% too high."}, "notes": ["The indices and the reflectance, at normal incidence, hold well below the gap and above the vibrations, and the polarisability is by Clausius and Mossotti's relation. A single permittivity is a mean over directions, and the single index and the reflectance follow from the mean electronic permittivity. The principal indices are listed lowest first, and the birefringence is their spread.", "Tensors have x along a and y in the plane of a and b, and a Born tensor is that of the atom at its site's listed position, with a row for each direction of the field. An element's sites are numbered in the structure's order.", "The structure's stability wasn't tested in HSE06.", "The remaining notes are on the crystal's structure and ground state.", "In our tests on oxides, the gap in r²SCAN with a U missed measured ones by 0.5 eV on average, and was about as often too wide as too narrow.", "r²SCAN+U can choose the wrong magnetic order, or give one to a crystal that really has none."], "structure": {"cell": {"a": 5.718, "c": 21.439}, "sites": [["Ba", "3a", 0, 0, 0], ["Ba", "6c", 0, 0, 0.2069], ["Mn", "6c", 0, 0, 0.4071], ["O", "6c", 0, 0, 0.329], ["O", "18h", 0.1608, 0.8392, 0.5657]], "relaxed_in": "r²SCAN+U (U = 1.7 eV on Mn)", "starting_structure": "a measured one from the Crystallography Open Database"}, "values": {"electronic_permittivity": 3.77, "refractive_index": 1.94, "principal_refractive_indices": [1.938, 1.938, 1.946], "birefringence": 0.009, "reflectance_below_the_gap": 0.102, "electronic_polarisability_Å3_per_formula_unit": 23.2, "electronic_permittivity_tensor": [[3.75, 0, 0], [0, 3.75, 0], [0, 0, 3.79]], "born_charges_e": [{"site": "Ba1", "mean": 2.73, "tensor": [[2.94, 0, 0], [0, 2.94, 0], [0, 0, 2.32]]}, {"site": "Ba2", "mean": 3.09, "tensor": [[2.89, 0, 0], [0, 2.89, 0], [0, 0, 3.5]]}, {"site": "Mn", "mean": 3.37, "tensor": [[3.32, 0, 0], [0, 3.32, 0], [0, 0, 3.46]]}, {"site": "O1", "mean": -1.82, "tensor": [[-1.06, 0, 0], [0, -1.06, 0], [0, 0, -3.33]]}, {"site": "O2", "mean": -2.0, "tensor": [[-2.58, 0.65, 0.49], [0.65, -1.83, -0.28], [0.54, -0.31, -1.6]]}]}, "ground_state": {"method": "r²SCAN+U", "program": "dft", "energy_above_hull_meV_per_atom": 0, "magnetic_order": "antiferromagnetic"}, "run_times": {"this_property": ["HSE06 single point (13 atoms, 25 k-points, spin-polarised): 50 s on 16 vCPUs (AMD EPYC).", "HSE06 DFPT permittivity and Born charges with their ground state (13 atoms, 25 k-points, spin-polarised): 9.3 min on 16 vCPUs (AMD EPYC).", "Together these used 2.7 vCPU-hours."]}}